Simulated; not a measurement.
{"formula": "InI", "space_group": "Cmcm", "property": "Seebeck coefficient against doping and temperature", "of": {"carriers": "electrons"}, "method": {"name": "Boltzmann equation at a constant relaxation time, on HSE06's bands with spin–orbit coupling, as our own script fitted them to its levels and r²SCAN's", "program": "The DFT code and BoltzTraP2 26.3.1", "known_error": "In our only tests with gaps over 1 eV in r²SCAN, on three oxides and TiCoSb, whose gaps reach 2.2 eV, it fell short of all 14 measured coefficients, typically by a third."}, "notes": ["BoltzTraP2 interpolated the bands from 412 k-points that symmetry leaves distinct, and misses further points near the edges by about 1 meV.", "Each mass is that of one parabolic band with as many electrons and the same conductivity or Seebeck coefficient.", "The values without an axis are for grains of all orientations side by side.", "While one sign of carrier conducts, the coefficient depends on how the relaxation time changes with energy, and not on its length. The second set of values has scattering in proportion to the density of states, which in doped crystals missed measurements by more, nearly always falling short, and sometimes had the wrong sign.", "Doping only moves the Fermi level in the static crystal's bands, which is crude at 10²¹ per cm³. Phonon drag and polarons are left out, and whether the crystal can be so doped or so heated isn't calculated.", "The remaining notes are on the crystal's structure and ground state.", "The gap of a halide in r²SCAN+rVV10 is typically 25 to 35% too narrow, by our tests."], "caution": "Some of these results are doubtful; see the notes after them.", "structure": {"cell": {"a": 4.83, "b": 12.651, "c": 4.713}, "sites": [["In", "4c", 0, 0.0995, 0.25], ["I", "4c", 0, 0.353, 0.25]], "relaxed_in": "r²SCAN+rVV10", "starting_structure": "a measured one from the Crystallography Open Database"}, "values": {"net_doping_per_cm3": [1e+18, 1e+19, 1e+20, 1e+21], "seebeck_coefficient_microvolt_per_K": {"300 K": [-368, -182, -55, null], "600 K": [-463, -270, -112, null], "900 K": [-532, -337, -171, -99]}, "seebeck_coefficient_with_scattering_by_density_of_states_microvolt_per_K": {"300 K": [-316, -136, -26, null], "600 K": [-404, -212, -55, null], "900 K": [-457, -261, -86, -3]}, "seebeck_coefficient_by_axis_microvolt_per_K": {"a": {"300 K": [-368, -182, -57, null], "600 K": [-464, -270, -112, null], "900 K": [-530, -334, -165, -86]}, "b": {"300 K": [-374, -186, -58, null], "600 K": [-472, -279, -126, null], "900 K": [-560, -366, -210, -129]}, "c": {"300 K": [-366, -180, -54, null], "600 K": [-459, -266, -106, null], "900 K": [-523, -328, -157, -81]}}, "conductivity_over_relaxation_time_1e18_per_ohm_m_s": {"300 K": [0.12, 1.2, 10, null], "600 K": [0.11, 1.1, 9.9, null], "900 K": [0.1, 1.0, 9.3, 69]}, "conductivity_over_relaxation_time_by_axis_1e18_per_ohm_m_s": {"a": {"300 K": [0.13, 1.3, 11, null], "600 K": [0.12, 1.2, 11, null], "900 K": [0.11, 1.1, 9.8, 63]}, "b": {"300 K": [0.061, 0.61, 5.6, null], "600 K": [0.059, 0.59, 5.5, null], "900 K": [0.058, 0.58, 5.7, 71]}, "c": {"300 K": [0.18, 1.7, 14, null], "600 K": [0.16, 1.6, 14, null], "900 K": [0.14, 1.4, 12, 72]}}, "undoped_seebeck_coefficient_microvolt_per_K": {"900 K": -38}, "undoped_seebeck_coefficient_with_scattering_by_density_of_states_microvolt_per_K": {"900 K": -285}, "undoped_seebeck_coefficient_by_axis_microvolt_per_K": {"a": {"900 K": -285}, "b": {"900 K": -320}, "c": {"900 K": 160}}, "undoped_conductivity_over_relaxation_time_1e18_per_ohm_m_s": {"900 K": 0.0013}, "undoped_conductivity_over_relaxation_time_by_axis_1e18_per_ohm_m_s": {"a": {"900 K": 0.0011}, "b": {"900 K": 0.00059}, "c": {"900 K": 0.0022}}, "undoped_carriers_of_each_sign_per_cm3": {"900 K": 6700000000000000.0}, "fermi_level_above_the_conduction_band_bottom_eV": {"300 K": [-0.04, 0.03, 0.19, null], "600 K": [-0.15, -0.02, 0.17, null], "900 K": [-0.28, -0.09, 0.13, 0.49]}, "conductivity_mass_in_electron_masses": {"300 K": [0.23, 0.23, 0.27, null], "600 K": [0.25, 0.25, 0.28, null], "900 K": [0.27, 0.28, 0.3, 0.41]}, "seebeck_mass_in_electron_masses": {"300 K": [0.38, 0.38, 0.4, null], "600 K": [0.39, 0.4, 0.44, null], "900 K": [0.45, 0.46, 0.53, 1.2]}, "highest_power_factor_over_relaxation_time_1e10_W_per_m_K2_s": {"300 K": 9.7, "600 K": 36, "900 K": 68}, "doping_at_that_power_factor_per_cm3": {"300 K": 8e+20, "600 K": 9e+20, "900 K": 1e+21}, "seebeck_coefficient_at_that_power_factor_microvolt_per_K": {"300 K": -40, "600 K": -73, "900 K": -99}, "with_a_coefficient_of_at_least_100_microvolt_per_K": {"highest_power_factor_over_relaxation_time_1e10_W_per_m_K2_s": {"300 K": 4.2, "600 K": 13, "900 K": 67}, "doping_at_that_power_factor_per_cm3": {"300 K": 2e+19, "600 K": 1e+20, "900 K": 1e+21}, "seebeck_coefficient_at_that_power_factor_microvolt_per_K": {"300 K": -134, "600 K": -100, "900 K": -101}}, "gap_of_these_bands_eV": 1.38}, "ground_state": {"method": "r²SCAN+rVV10", "program": "dft", "energy_above_hull_meV_per_atom": 0, "magnetic_order": "none"}, "notes_on_the_results": {"notes": ["The bands are r²SCAN's, corrected by a fit to HSE06's own levels at 59 k-points. Near the edges the fit misses a point that is left out of it by about 2 meV, on average.", "The bands have a gap of 1.38 eV, against a gap of 1.22 eV in r²SCAN with spin–orbit coupling.", "Within 0.3 eV of their bottom, the conduction bands have minima at a point near k = (0, 1, 0.32) (2 valleys). Here k is in the reciprocal axes of the conventional cell. Valleys with a barrier of under 15 meV between them count as one.", "The undoped values hang on the gap, and the coefficient above all on the assumption that electrons and holes have the same relaxation time. At 900 K they hold only for a perfect crystal, since a real one's defects can outnumber so few carriers. At 300 and 600 K the gap is too wide for the sums to give them.", "A null Seebeck coefficient at one doping is where the Fermi level would lie over 0.5 eV beyond the gap, which wasn't calculated.", "The highest power factor is sought among the dopings of 10¹⁷ to 10²¹ per cm³ that give the coefficient the carriers' own sign, and leave the Fermi level within 0.5 eV of the gap. At 300, 600 and 900 K it is still rising at one of those limits. At 300, 600 and 900 K its coefficient is under 100 μV/K in size, so the carriers' own conduction of heat would leave a poor thermoelectric.", "The remaining notes are on the crystal's structure and ground state.", "Learned potentials relaxed some other structures of this formula and put them higher, and DFT didn't calculate them, so one may still be lower."]}, "run_times": {"this_property": ["r²SCAN single point, 2 runs (4 atoms): 3 s (75 k-points) and 11 s (256 k-points) on 4 vCPUs (AMD EPYC).", "r²SCAN single point with band energies, 3 runs (4 atoms, 75 k-points): from 5 s (bands at 21 k-points) to 9 s (bands at 98 k-points) on 4 vCPUs (AMD EPYC), summing to 20 s.", "r²SCAN+SOC single point with band energies, 3 runs (4 atoms, 75 k-points): from 9 s (bands at 58 k-points) to 19 s (bands at 181 k-points) on 16 vCPUs (AMD EPYC), summing to 41 s.", "r²SCAN+SOC single point with band energies, 3 runs (4 atoms, 75 k-points): from 14 s (bands at 46 k-points) to 18 s (bands at 25 k-points) on 4 vCPUs, summing to 47 s.", "Gaussian-process model of a hybrid's correction to the bands, 3 runs: 1 to 2 s each on 4 vCPUs, summing to 4 s.", "HSE06+SOC single point with band energies, 2 runs (4 atoms, 48 k-points, light settings): 47 s (bands at 24 k-points) and 47 s (bands at 19 k-points) on 16 vCPUs (AMD EPYC).", "BoltzTraP2, band interpolation and Boltzmann transport (4 atoms, 4 bands, 412 irreducible k-points): 14 s on 4 vCPUs (Intel Xeon).", "BoltzTraP2, band interpolation and search for valleys (4 atoms, 4 bands, 412 irreducible k-points): 12 s on 4 vCPUs (Intel Xeon).", "Together these used 43 vCPU-minutes."]}}